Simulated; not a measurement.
{"formula": "Mg8Ir2Ga", "space_group": "C2/m", "property": "optical response and colour of a metal", "method": {"name": "r²SCAN", "program": "dft", "known_error": "In our tests on 21 metals, its reflectance near 633 nm missed the measured one by 4 percentage points in the median, but by 19 to 28 in copper, TiN and AuAl₂, and in an earlier test by 38 in VN."}, "notes": ["The spectrum is that of independent particles, without local fields or spin–orbit coupling. The free electrons' damping isn't calculated, but taken as 0.1 eV. The transitions between bands are smeared by 0.1 eV, and their lifetimes, which would smooth peaks and dips, are left out.", "A reflectance is a flat surface's at normal incidence, and the colour is that of its mirror reflection in daylight. They and ε are means over polarisations. The film is free-standing and has that mean ε, and the sunlight is AM1.5G. The sphere is far smaller than the wavelength, and a value for a range is a mean over photon energy.", "The lowest plasmon is taken as the first energy at which ε₁ rises through zero with an ε₂ under 2, or under 5 if that zero is sharp. The strongest peak of energy loss can lie far higher. Over 8 eV ε₁ often grazes zero, so the plasmon can be many eV wide, and another zero could have counted. Its energy hasn't been tested against measurement."], "structure": {"cell": {"a": 14.503, "b": 4.467, "c": 6.765, "beta": 113.63}, "sites": [["Mg", "4i", 0.1242, 0, 0.4481], ["Mg", "4i", 0.1753, 0, 0.9151], ["Mg", "4i", 0.3309, 0, 0.7665], ["Mg", "4i", 0.47, 0, 0.2704], ["Ir", "4i", 0.3002, 0, 0.3391], ["Ga", "2a", 0, 0, 0]], "relaxed_in": "r²SCAN", "starting_structure": "a calculated one from the Alexandria database"}, "values": {"unscreened_plasma_energy_of_free_electrons_eV": 3.86, "least_unscreened_plasma_energy_over_polarisations_eV": 3.26, "polarisation_of_plasmon_and_onset": "in the direction in which the crystal conducts best", "lowest_plasmon_eV": 12.54, "interband_onset_eV": null, "reflectance_percent": {"450 nm": 63, "550 nm": 65, "633 nm": 66, "650 nm": 66}, "permittivity_at_633_nm": {"ε1": -10, "ε2": 27}, "interband_ε2": {"0.5 eV": 63, "0.75 eV": 48, "1 eV": 48, "1.25 eV": 36, "1.5 eV": 34, "2 eV": 26, "3 eV": 12, "5 eV": 4.8}, "plasmonic_quality_−ε1/ε2_at_633_nm": 0.37, "colour_CIELAB": {"L*": 84, "a*": 0, "b*": 2, "C*": 2}, "sunlight_absorbed_by_an_opaque_piece_percent": 35, "daylight_through_a_10_nm_film_percent": 19, "width_of_hyperbolic_range_eV": 0.0, "absorption_of_a_small_sphere_in_water_um2_per_um3": {"400 to 700 nm": 14, "700 to 1350 nm": 3.7}, "mean_interband_ε2_from_800_to_2500_nm": 44}, "ground_state": {"method": "r²SCAN", "program": "dft", "energy_above_hull_meV_per_atom": 60, "magnetic_order": "none"}, "notes_on_the_results": {"notes": ["The free electrons' plasma energy is 3.86 eV (4.1 at 41° from c, 4.1 along b and 3.3 at 18° from a). The plasmon is given for light polarised in the direction in which the crystal conducts best. With the transitions between bands, the lowest plasmon lies at 12.54 eV, where that polarisation's ε₁ rises through zero and ε₂, with the free electrons' part, is 0.66.", "For light polarised in the direction in which the crystal conducts best, the ε₂ of the transitions between bands is already over 1 at 0.3 eV, the lowest energy that is looked at, so no onset is given. A clear window, in which it stays under 1 just above the plasmon, is looked for only where the plasmon lies under 5 eV.", "At 633 nm, depending on the polarisation, the reflectance runs from 64 to 67%, a contrast of 3 points.", "The absorption of a small sphere of it in water has no strong, clear peak between 0.5 and 5 eV, but rises to 107 μm² per μm³ by 5 eV. The sphere's plasmon needs ε₁ near −3.5 and a small ε₂.", "From 0.38 eV to 1.67 eV, ε₁ is negative for one polarisation and positive for another. But to count as hyperbolic it has to be larger in size than ε₂ in both, and no such range is 0.05 eV wide. Within that stretch it comes nearest at 0.66 eV, where ε is −20 + 78i at 53° from c and 13 + 48i at 29° from a."]}, "run_times": {"this_property": ["r²SCAN single point with independent-particle optics (11 atoms, 320 k-points, 80-point k-mesh for the optics, 134 bands, k·p interpolation between the k-points): 35 s on 16 vCPUs (AMD EPYC)."]}}